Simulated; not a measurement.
{"formula": "Ba3Sb2O6", "space_group": "C2/m", "property": "orbital make-up of the electronic states", "method": {"name": "r²SCAN, with Löwdin's projections of the states", "program": "our DFT code", "known_error": "In our tests on 61 crystals, our DFT code and VASP agreed within 0.05 eV on a centre and 1 point on a share nine times in ten, but another choice of orbitals often changes a share by 10 to 60% of itself, and typically moves a centre by 0.1 eV, or by 0.3 for an early metal's d and 0.7 for a metal's p."}, "notes": ["Our DFT code projects the states on free atoms' orbitals, made orthogonal by Löwdin's method, and our own script averages over energy, so counts and shares are approximate.", "A shell's centre is the mean energy of the middle 80% of its filled states, over all its element's atoms, and its marks are the means around their 10% and 90% points. Its count includes its share of the bonds, so a formally empty shell has one too.", "What a shell has below the lowest energy that is counted, as in the 2s bands of N, O and F, is left out, so its count can be short.", "Energies are from the valence-band top, and states are counted down to −12 eV, or −17 for Ba 5p and Sb 5s. A shell may have gaps between its marks, so its centre is a mean and needn't be a level. Weight in a distant band can pull a mark far out, and the centre too.", "The shares of the highest filled and the lowest empty state are means over any states that are degenerate with them. Those within 0.3 eV can differ, since a flatter band nearby can outweigh that state.", "The rest of the states lies in shells that aren't named, such as most elements' outer s, or in no orbital, as between the atoms. Most metals' empty p shells aren't projected on, so their neighbours' counts and shares take in part of that weight.", "The empty d shell of Ba is projected on for the shares, and not for the counts.", "The d shell of Ba is wide enough to take in part of the neighbours' states, so its weight in the filled states can be too high.", "These states are calculated without spin–orbit coupling, which would split Ba 5p and Sb 5p.", "The remaining notes are on the crystal's structure and ground state.", "The gap in r²SCAN is typically 20 to 30% too narrow, by our tests."], "caution": "The crystal's structure or ground state is in some doubt; see the notes after the results.", "values": {"filled_shells": {"Ba 5p": {"electrons_per_atom": 5.9, "centre_eV": -13.28, "lower_mark_eV": -13.8, "upper_mark_eV": -12.7}, "Sb 5s": {"electrons_per_atom": 1.4, "centre_eV": -7.23, "lower_mark_eV": -10.0, "upper_mark_eV": -1.2}, "Sb 5p": {"electrons_per_atom": 1.6, "centre_eV": -4.6, "lower_mark_eV": -6.6, "upper_mark_eV": -1.3}, "O 2p": {"electrons_per_atom": 5.1, "centre_eV": -3.75, "lower_mark_eV": -6.1, "upper_mark_eV": -2.5}}, "shares_within_0.3_eV_of_the_valence_band_top_percent": {"O 2p": 38, "Sb 5p": 32, "Sb 5s": 21, "Ba 5d": 2, "the rest": 6}, "shares_within_0.3_eV_of_the_conduction_band_bottom_percent": {"Ba 5d": 50, "Sb 5p": 24, "O 2p": 9, "Sb 5s": 3, "the rest": 14}, "shares_of_the_highest_filled_state_percent": {"O 2p": 37, "Sb 5p": 35, "Sb 5s": 22, "the rest": 6}, "shares_of_the_lowest_empty_state_percent": {"Ba 5d": 49, "Sb 5p": 28, "O 2p": 5, "the rest": 18}}, "structure": {"cell": {"a": 6.326, "b": 6.496, "c": 10.371, "beta": 104.54}, "sites": [["Ba", "2a", 0, 0, 0], ["Ba", "4i", 0.1782, 0, 0.3623], ["Sb", "4i", 0.3971, 0, 0.8126], ["O", "4i", 0.2745, 0, 0.6165], ["O", "8j", 0.1127, 0.2784, 0.8079]], "relaxed_in": "r²SCAN", "starting_structure": "a calculated one from the Alexandria database"}, "ground_state": {"method": "r²SCAN", "program": "our DFT code", "energy_above_hull_meV_per_atom": 94, "magnetic_order": "none"}, "notes_on_the_results": {"notes": ["The highest energy at which Ba 5p holds most of the states is −12.84 eV, and the next band begins 2.35 eV above that.", "The remaining notes are on the crystal's structure and ground state.", "The crystal lies 94 meV per atom above another structure of this formula, a measured one (COD 7222747) in space group P-1."]}, "run_times": {"this_property": ["Our DFT code, r²SCAN single point with density of states, 2 runs (11 atoms, 108 k-points, 1,014-point k-mesh for the density of states): 20 to 29 s each on 16 vCPUs.", "Of these, the runs added for the analysis of the shells (methods run: r²SCAN) used 5.3 vCPU-minutes.", "Of these, the runs added for the analysis of the band edges (methods run: r²SCAN) used 7.7 vCPU-minutes.", "A calculation may also rest on runs that weren't added for it."]}}